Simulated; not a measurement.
{"formula": "Sc4IrZn2Ga", "space_group": "R-3m", "property": "Bader charges", "method": {"name": "r²SCAN, with Bader's analysis of the density", "program": "our DFT code", "known_error": "In our tests on over 100 crystals, our DFT code's and VASP's mean charges of an element differed by 0.01 e in the median, and by about 0.3 e at most, in perchlorates, where our DFT code's match a calculation with all the electrons."}, "notes": ["Sites are numbered by element in the order of the structure's list, and are given only where an element's atoms differ by 0.05 e or more.", "A Bader charge is not an oxidation state: in a salt it's usually smaller, and in an alloy it also counts how the atoms share the space.", "Our own script averages the atoms' charges, and gives any maximum of the density on a bond between two like atoms of a non-metal or metalloid to those atoms.", "Electrons between the atoms, as in an electride, count as an atom's unless the density has a maximum there.", "The values leave out spin–orbit coupling."], "values": {"mean_charges_e": {"Sc": 1.5, "Ir": -2.56, "Zn": -0.94, "Ga": -1.57}, "charges_of_unlike_sites_e": {"Sc1": 1.46, "Sc2": 1.54}, "mean_basin_volumes_Å3": {"Sc": 11.3, "Ir": 30.4, "Zn": 20.7, "Ga": 26.1}}, "structure": {"cell": {"a": 4.664, "c": 22.799}, "sites": [["Sc", "6c", 0, 0, 0.1216], ["Sc", "6c", 0, 0, 0.3723], ["Ir", "3a", 0, 0, 0], ["Zn", "6c", 0, 0, 0.2493], ["Ga", "3b", 0, 0, 0.5]], "relaxed_in": "r²SCAN", "starting_structure": "a calculated one from the Alexandria database"}, "ground_state": {"method": "r²SCAN", "program": "our DFT code", "energy_above_hull_meV_per_atom": 0, "magnetic_order": "none"}, "run_times": {"this_property": ["Our DFT code, r²SCAN single point with Bader charges (8 atoms, 784 k-points): 22 s on 4 vCPUs (AMD EPYC)."]}}